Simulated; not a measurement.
{"formula": "C12H15ClN2OS", "space_group": "P-1", "property": "spin–orbit splittings at the band edges", "method": {"name": "r²SCAN with spin–orbit coupling", "program": "dft", "known_error": "In our tests on 11 semiconductors with no atom heavier than tellurium, r²SCAN's split-off energies were typically 5% under the measured ones (in Carrier and Wei, arXiv:cond-mat/0403409), while its gaps are usually too narrow, and its spin splittings have had only one test against measurement (Sakano et al., arXiv:1205.3005)."}, "notes": ["The bands, and so the gap, were made self-consistent with spin–orbit coupling, with no atom moved.", "The crystal has an inversion, which with time reversal keeps every level twofold, so no band's spins are split.", "Coordinates of k are in the reciprocal axes of the conventional cell.", "The remaining notes are on the crystal's structure and ground state.", "In a crystal of molecules, the gap in r²SCAN+rVV10 was typically 35 to 45% narrower than by G₀W₀ in our tests."], "values": {"r²SCAN_gap_without_the_coupling_eV": 3.35, "r²SCAN_gap_with_the_coupling_eV": 3.35, "valence_top_at": "zone-boundary point k = (0.5, 0.5, −0.5)", "conduction_bottom_at": "near k = (0.33, −0.17, 0.17)", "valence_spin_splitting_meV": 0, "valence_spin_splitting_coefficient_α_eV_Å": 0, "conduction_spin_splitting_meV": 0, "conduction_spin_splitting_coefficient_α_eV_Å": 0}, "structure": {"cell": {"a": 5.968, "b": 9.247, "c": 11.843, "alpha": 102.22, "beta": 96.03, "gamma": 93.67}, "sites": [["C", "2i", 0.0138, 0.3997, 0.2713], ["C", "2i", 0.0242, 0.8051, 0.0478], ["C", "2i", 0.0252, 0.7102, 0.1419], ["C", "2i", 0.0666, 0.313, 0.1679], ["C", "2i", 0.0854, 0.7151, 0.9332], ["C", "2i", 0.1946, 0.5422, 0.7279], ["C", "2i", 0.1893, 0.92, 0.6013], ["C", "2i", 0.2956, 0.6569, 0.9296], ["C", "2i", 0.3224, 0.927, 0.181], ["C", "2i", 0.3506, 0.5697, 0.8274], ["C", "2i", 0.4343, 0.1488, 0.4186], ["C", "2i", 0.4719, 0.9698, 0.7687], ["H", "2i", 0.0372, 0.593, 0.1054], ["H", "2i", 0.0908, 1.0062, 0.6446], ["H", "2i", 0.1307, 0.2777, 0.8179], ["H", "2i", 0.1333, 0.4228, 0.3497], ["H", "2i", 0.1243, 0.8118, 0.6158], ["H", "2i", 0.1649, 0.9147, 0.5079], ["H", "2i", 0.1946, 0.0692, 0.0122], ["H", "2i", 0.2292, 0.2677, 0.1657], ["H", "2i", 0.2567, 0.1204, 0.3835], ["H", "2i", 0.3322, 0.0198, 0.8112], ["H", "2i", 0.4193, 0.6804, 1.0066], ["H", "2i", 0.4536, 0.1446, 0.5104], ["H", "2i", 0.5112, 0.5215, 0.8246], ["H", "2i", 0.4824, 0.2636, 0.411], ["H", "2i", 0.4874, 0.8625, 0.7943], ["O", "2i", 0.1914, 0.1459, 0.9637], ["N", "2i", 0.1968, 0.9318, 0.0882], ["N", "2i", 0.4273, 0.9566, 0.6443], ["S", "2i", 0.2652, 0.7815, 0.2511], ["Cl", "2i", 0.2629, 0.431, 0.6008]], "relaxed_in": "r²SCAN+rVV10", "starting_structure": "a measured one from the Crystallography Open Database"}, "ground_state": {"method": "r²SCAN+rVV10", "program": "dft", "energy_above_hull_meV_per_atom": 232, "magnetic_order": "none"}, "notes_on_the_results": {"notes": ["Without the coupling, neither edge is a threefold level that lies clear of the other bands, so no split-off energy is given."]}, "run_times": {"this_property": ["r²SCAN single point, 2 runs (64 atoms): 8 s (16 k-points) and 24 s (72 k-points) on 16 vCPUs (Intel Xeon).", "r²SCAN single point with band energies, 3 runs (64 atoms, 16 k-points): from 7 s (bands at 15 k-points) to 20 s (bands at 82 k-points) on 16 vCPUs, summing to 39 s.", "r²SCAN+SOC single point with band energies (64 atoms, 16 k-points, with a search for the band edges over many further k-points): 32 s on 16 vCPUs (Intel Xeon).", "Together these used 27 vCPU-minutes."]}}